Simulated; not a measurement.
{"formula": "La2Au3Zn4Ga", "space_group": "P-4m2", "property": "Bader charges", "method": {"name": "r²SCAN, with Bader's analysis of the density", "program": "our DFT code", "known_error": "In our tests on over 100 crystals, our DFT code's and VASP's mean charges of an element differed by 0.01 e in the median, and by about 0.3 e at most, in perchlorates, where our DFT code's match a calculation with all the electrons."}, "notes": ["Sites are numbered by element in the order of the structure's list, and are given only where an element's atoms differ by 0.05 e or more.", "A Bader charge is not an oxidation state: in a salt it's usually smaller, and in an alloy it also counts how the atoms share the space.", "Our own script averages the atoms' charges, and gives any maximum of the density on a bond between two like atoms of a non-metal or metalloid to those atoms.", "Electrons between the atoms, as in an electride, count as an atom's unless the density has a maximum there.", "The values leave out spin–orbit coupling."], "values": {"mean_charges_e": {"La": 1.64, "Au": -1.19, "Zn": 0.12, "Ga": -0.2}, "charges_of_unlike_sites_e": {"Au1": -1.06, "Au2": -1.25, "Zn1": 0.24, "Zn2": 0.23, "Zn3": 0.01}, "mean_basin_volumes_Å3": {"La": 22.6, "Au": 26.1, "Zn": 15.5, "Ga": 19.1}}, "structure": {"cell": {"a": 4.339, "c": 10.861}, "sites": [["La", "2g", 0, 0.5, 0.2463], ["Au", "1a", 0, 0, 0], ["Au", "2g", 0, 0.5, 0.6348], ["Zn", "1c", 0.5, 0.5, 0.5], ["Zn", "1d", 0, 0, 0.5], ["Zn", "2g", 0, 0.5, 0.8704], ["Ga", "1b", 0.5, 0.5, 0]], "relaxed_in": "r²SCAN", "starting_structure": "a calculated one from the Alexandria database"}, "ground_state": {"method": "r²SCAN", "program": "our DFT code", "energy_above_hull_meV_per_atom": 20, "magnetic_order": "none"}, "run_times": {"this_property": ["Our DFT code, r²SCAN single point with Bader charges (10 atoms, 432 k-points): 41 s on 4 vCPUs (AMD EPYC)."]}}